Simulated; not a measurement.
{"formula": "NaAlSiO4", "space_group": "P2_13", "property": "piezoelectric response", "method": {"name": "r²SCAN, from the Berry phases and stresses of strained cells, the Born charges and the vibrations at Γ, at 0 K", "program": "dft", "known_error": "In our tests of r²SCAN on three crystals like wurtzite, d₃₃ was 2 to 20% from the measured one, and a soft crystal's coefficients, or those whose electrons' and atoms' parts largely cancel, can be much further off."}, "notes": ["The remaining notes are on the crystal's structure and ground state.", "A real form can lie above another if it is made at high pressure or temperature. DFT can also misrank two forms, as r²SCAN puts rutile above anatase, and hcp Co above bcc.", "The gap in r²SCAN is typically 20 to 30% too narrow, by our tests."], "caution": "Some of these results are doubtful; see the notes after them.", "values": {"largest_longitudinal_e_C_per_m2": null, "largest_longitudinal_d_pC_per_N": null, "largest_shear_d_pC_per_N": null, "size_of_hydrostatic_d_pC_per_N": null, "largest_longitudinal_g_mV_m_per_N": null, "largest_thickness_coupling_k2_percent": null, "largest_shear_thickness_coupling_k2_percent": null, "largest_clamped_film_e31f_C_per_m2": null, "largest_harvesting_figure_GPa": null, "e_C_per_m2": null, "d_pC_per_N": null}, "structure": {"cell": {"a": 7.335}, "sites": [["Na", "4a", 0.2732, 0.2732, 0.2732], ["Al", "4a", 0.7843, 0.7843, 0.7843], ["Si", "4a", 0.5226, 0.5226, 0.5226], ["O", "4a", 0.6486, 0.6486, 0.6486], ["O", "12b", 0.0277, 0.372, 0.8343]], "relaxed_in": "r²SCAN", "starting_structure": "a calculated one from the Materials Project"}, "ground_state": {"method": "r²SCAN", "program": "dft", "energy_above_hull_meV_per_atom": 18, "magnetic_order": "none"}, "notes_on_the_results": {"notes": ["No reliable coefficients were found. The lowest vibration at Γ has a frequency of 30i cm⁻¹, which is within its error of zero, so the calculation can't tell whether the crystal would distort. That vibration's kinetic energy is 80% O and 11% Si.", "The remaining notes are on the crystal's structure and ground state.", "The crystal lies 18 meV per atom above another structure of this formula, a measured one (COD 2100988) in space group Pca2_1."]}, "run_times": {"this_property": ["r²SCAN DFPT Γ-point phonons, permittivity and Born charges with their ground state (28 atoms, 3×3×3 k-mesh, further k-points of its own for the field's response): 30 s on 16 vCPUs (AMD EPYC)."]}}